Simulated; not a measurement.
{"formula": "ScCo2P2", "space_group": "P4/nmm", "property": "magnetocrystalline anisotropy and orbital moments", "method": {"name": "r²SCAN with spin–orbit coupling, in the projected form, by second variation, summed by tetrahedra", "program": "dft", "known_error": "On 20 ferromagnetic metals in our tests, given their measured structures and orders, it had the measured easy direction for 16 and the anisotropy constant within a factor of two for 10, but another order can reverse its sign. r²SCAN has no unique form for spins that can tilt. On 60 random magnets with small cells, in the DFT code but with smearing, older PAW data and coarser k-meshes, the spin–orbit part in its multicollinear form, which we trust less, differed from the projected form's by a median of 21%, and had the other sign for 6. In the projected form, second variation came within 10% of self-consistent runs for 56 of the 58 of those that had both."}, "notes": ["The anisotropy is for 0 K, and includes the dipolar energy. We haven't tested the orbital moments against measurements.", "An element's sites are numbered as they come in the structure.", "The remaining notes are on the crystal's structure and ground state.", "r²SCAN puts the magnetic metals Cr, Fe and Co too low in energy beside many of their compounds, so one that has been made can seem unstable, most of all where that element is among its competing phases.", "r²SCAN can give a metal moments that are too large, or that the real one lacks, and can choose the wrong order."], "caution": "The crystal's structure or ground state is in some doubt; see the notes after the results.", "structure": {"origin_choice": 2, "cell": {"a": 3.8, "c": 8.838}, "sites": [["Sc", "2c", 0.25, 0.25, 0.2559], ["Co", "2a", 0.75, 0.25, 0], ["Co", "2c", 0.25, 0.25, 0.6178], ["P", "2b", 0.75, 0.25, 0.5], ["P", "2c", 0.25, 0.25, 0.8643]], "relaxed_in": "r²SCAN", "starting_structure": "a calculated one from the Alexandria database"}, "values": {"anisotropy_constant_MJ_per_m3": -0.22, "anisotropy_energy_meV_per_magnetic_atom": -0.089, "easy_plane_at_right_angles_to": "c", "direction_is_clear_of_the_k_point_error": true, "spin_magnetisation_T": 0.1, "orbital_moments_μB": {"spins along c": {"Co1": 0.019}, "spins along a": {"Co1": 0.013}}}, "ground_state": {"method": "r²SCAN", "program": "dft", "energy_above_hull_meV_per_atom": 71, "magnetic_order": "ferromagnetic", "kind_of_order_is_decided_in_this_method": false}, "notes_on_the_results": {"notes": ["Spin–orbit coupling is added to the collinear state by second variation. In r²SCAN the spin moments within atomic spheres are Co1 0.63 μB.", "The spins lie in the plane at right angles to c. Along c they cost 0.089 meV per magnetic atom more, so K = −0.224 MJ/m³, to within about 0.010 from the k-points and how they are summed.", "In meV per magnetic atom, the energy along a less that along c is made of −0.081 from spin–orbit coupling in second variation with smearing, −0.004 from removing the smearing and −0.004 from the dipolar fields between the atoms (without a sample's shape). Half the change in each element's spin–orbit energy is Sc −0.002, Co −0.082, P +0.005. That splits what two elements cause together equally between them, and would add up to the first part if second order were exact.", "Orbital moments are means over a site's atoms, projected on orthogonalised (Löwdin) atomic orbitals, in second variation, and positive where parallel to the atom's spin.", "The anisotropy field 2|K|/M would be 5.6 T, but no field, magnetic hardness or energy product is given as a value where μ₀M is under 0.2 T.", "The dipolar part is summed over the spin density of the run without spin–orbit coupling. It leaves out each atom's field on itself, taking an atom to be all the points that lie nearest to it.", "In its projected form, r²SCAN sees the spin density only along the direction that is being tested, so a tilt of the spins away from that direction has no exchange field.", "The finest k-mesh has 3,456 points. The directions' energies are summed on it by tetrahedra, which have no smearing but converge more slowly with the k-mesh. The density, the spin and orbital moments and the elements' shares have a Gaussian smearing of 0.1 eV. The PAW data and the cutoff, of 561 eV, are the defaults of the DFT code.", "The remaining notes are on the crystal's structure and ground state.", "Another structure of this formula, one from OQMD in space group I4/mmm, lies 62 meV per atom below the crystal.", "The magnetic order is undecided, since the lowest states are too close to rank with confidence."]}, "run_times": {"this_property": ["r²SCAN single point (10 atoms, 432 k-points, spin-polarised): 30 s on 4 vCPUs (Intel Xeon).", "NumPy and SciPy, dipolar sum over the spin density: 6 s on 4 vCPUs (Intel Xeon).", "r²SCAN single point with force-theorem magnetic anisotropy, continued from the converged state (10 atoms, 432 k-points, 3,456-point k-mesh for the non-self-consistent bands, spin-polarised): 4.0 min on 4 vCPUs (Intel Xeon).", "Together these used 18 vCPU-minutes."]}}